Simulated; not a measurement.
{"formula": "C24H35I2NO5", "space_group": "P1", "property": "effective masses", "method": {"name": "r²SCAN+rVV10 without spin–orbit coupling or phonons, as the bare bands' conductivity masses, averaged over each edge's carriers at 300 K", "program": "The DFT code and BoltzTraP2 26.3.1"}, "notes": ["A carrier's mass is the harmonic mean over directions.", "The distance to the next band is the least at one k-point, among the states within 0.1 eV of the edge.", "A density-of-states mass gives the effective density of states at 300 K, and can lie under the conductivity mass where a band isn't parabolic.", "Spin–orbit coupling on its heavy atoms can change the masses markedly.", "Values are capped at 50 mₑ. A heavier mass is only rough, and the interpolation's noise can make it far too light.", "Coordinates of k are in the reciprocal axes of the conventional cell.", "The remaining notes are on the crystal's structure and ground state.", "In a crystal of molecules, the gap in r²SCAN+rVV10 was typically 35 to 45% narrower than by G₀W₀ in our tests.", "With spin–orbit coupling a gap in r²SCAN+rVV10 is usually too narrow, so it needn't be nearer the real one than the gap without."], "structure": {"cell": {"a": 8.249, "b": 8.7, "c": 9.551, "alpha": 97.54, "beta": 101.22, "gamma": 95.69}, "sites": [["C", "1a", 0, 0, 0], ["C", "1a", 0.0017, 0.9401, 0.1429], ["C", "1a", 0.0762, 0.7521, 0.2994], ["C", "1a", 0.1519, 0.865, 0.2133], ["C", "1a", 0.1921, 0.117, 0.5263], ["C", "1a", 0.2298, 0.9615, 0.4585], ["C", "1a", 0.264, 0.5198, 0.9252], ["C", "1a", 0.3264, 0.6145, 0.8367], ["C", "1a", 0.3404, 0.536, 0.0707], ["C", "1a", 0.3735, 0.9003, 0.5495], ["C", "1a", 0.4656, 0.7245, 0.8936], ["C", "1a", 0.4779, 0.6474, 0.1277], ["C", "1a", 0.5432, 0.7417, 0.039], ["C", "1a", 0.6044, 0.5471, 0.5749], ["C", "1a", 0.6455, 0.2752, 0.4837], ["C", "1a", 0.673, 0.9667, 0.236], ["C", "1a", 0.6875, 0.8689, 0.0966], ["C", "1a", 0.7248, 0.4441, 0.5219], ["C", "1a", 0.8461, 0.4413, 0.3063], ["C", "1a", 0.8505, 0.5257, 0.1748], ["C", "1a", 0.876, 0.7296, 0.9592], ["C", "1a", 0.8895, 0.465, 0.6303], ["C", "1a", 0.8944, 0.7013, 0.225], ["C", "1a", 0.912, 0.8654, 0.8801], ["H", "1a", 0.0928, 0.1592, 0.4541], ["H", "1a", 0.1454, 0.6525, 0.3157], ["H", "1a", 0.1552, 0.1046, 0.6283], ["H", "1a", 0.157, 0.4322, 0.8817], ["H", "1a", 0.2161, 0.8105, 0.134], ["H", "1a", 0.2673, 0.6031, 0.7233], ["H", "1a", 0.3036, 0.2024, 0.5495], ["H", "1a", 0.2907, 0.4618, 0.1391], ["H", "1a", 0.3491, 0.8957, 0.6571], ["H", "1a", 0.3885, 0.7837, 0.4997], ["H", "1a", 0.4889, 0.978, 0.5605], ["H", "1a", 0.5133, 0.8007, 0.8256], ["H", "1a", 0.4877, 0.5328, 0.4947], ["H", "1a", 0.5341, 0.66, 0.2418], ["H", "1a", 0.5421, 0.2598, 0.3902], ["H", "1a", 0.55, 0.0057, 0.2172], ["H", "1a", 0.5768, 0.5124, 0.6744], ["H", "1a", 0.5981, 0.2439, 0.5766], ["H", "1a", 0.6574, 0.6702, 0.5958], ["H", "1a", 0.6809, 0.9029, 0.3276], ["H", "1a", 0.689, 0.9471, 0.0161], ["H", "1a", 0.7358, 0.1974, 0.4621], ["H", "1a", 0.7233, 0.5006, 0.1087], ["H", "1a", 0.7642, 0.0708, 0.265], ["H", "1a", 0.7644, 0.6484, 0.9094], ["H", "1a", 0.799, 0.9018, 0.8201], ["H", "1a", 0.8189, 0.7351, 0.3022], ["H", "1a", 0.8654, 0.4296, 0.7308], ["H", "1a", 0.9011, 0.3769, 0.0291], ["H", "1a", 0.9321, 0.1009, 0.9952], ["H", "1a", 0.945, 0.5873, 0.6516], ["H", "1a", 0.977, 0.3924, 0.5918], ["H", "1a", 0.9811, 0.6632, 0.9771], ["H", "1a", 0.9766, 0.0291, 0.2242], ["H", "1a", 0.9891, 0.8327, 0.8032], ["O", "1a", 0.0818, 0.8517, 0.4314], ["O", "1a", 0.2673, 0.972, 0.3175], ["O", "1a", 0.7525, 0.5075, 0.3896], ["O", "1a", 0.9163, 0.3279, 0.3246], ["O", "1a", 0.9645, 0.4661, 0.0981], ["N", "1a", 0.8586, 0.805, 0.1073], ["I", "1a", 0.246, 0.092, 0.9732], ["I", "1a", 0.6296, 0.2253, 0.8856]], "relaxed_in": "r²SCAN+rVV10", "starting_structure": "a measured one from the Crystallography Open Database"}, "values": {"electron_mass_mₑ": 11, "electron_masses_by_direction_mₑ": {"along [110]": 4.0, "at 3° from [1−10]": 47, "normal to the ab plane": "over 50"}, "electron_density_of_states_mass_mₑ": 12, "effective_density_of_conduction_states_at_300_K_per_cm3": 1e+21, "conduction_bottom_at": "zone-boundary point k = (0, 0.5, −0.5)", "distance_to_the_next_conduction_band_eV": 0.05, "hole_mass_mₑ": 36, "hole_masses_by_direction_mₑ": {"at 5° from a": 22, "at 10° from [01−1]": 42, "at 13° from [011]": "over 50"}, "hole_density_of_states_mass_mₑ": 11, "effective_density_of_valence_states_at_300_K_per_cm3": 8.6e+20, "valence_top_at": "zone-boundary point k = (0, 0.5, 0)", "distance_to_the_next_valence_band_eV": 0.02}, "ground_state": {"method": "r²SCAN+rVV10", "program": "dft", "energy_above_hull_meV_per_atom": 167, "magnetic_order": "none"}, "notes_on_the_results": {"notes": ["The conduction band comes within 0.02 eV of its bottom at the zone-boundary point k = (0, 0.5, 0) too.", "Electrons, whose edge lies at the zone-boundary point k = (0, 0.5, −0.5): 4.00 mₑ along [110], 47.0 at 3° from [1−10] and 670 normal to the ab plane, with a harmonic mean of 11.0. Their band comes within 0.02 eV of that edge at the zone-boundary point k = (0, 0.5, 0), where the gap counts as direct. Their density-of-states mass, with all bands and valleys, is 12.0 mₑ. At the edge's own wavevector, the next band lies 0.23 eV higher. Among the states within 0.1 eV of the edge, that vertical distance falls to about 0.05 eV.", "Holes, whose edge lies at the zone-boundary point k = (0, 0.5, 0): 22.0 mₑ at 5° from a, 42.2 at 10° from [01−1] and 77 at 13° from [011], with a harmonic mean of 36.5. Their density-of-states mass, with all bands and valleys, is 10.5 mₑ. At the edge's own wavevector, the next band lies 0.08 eV lower. Among the states within 0.1 eV of the edge, that vertical distance falls to about 0.02 eV."], "on_the_method": {"known_error": "We have no test on crystals of molecules or on bands as narrow as its electrons' and holes', whose masses depend strongly on the functional, and whose real carriers often hop as small polarons."}}, "run_times": {"this_property": ["r²SCAN+rVV10 single point with band energies, 6 runs (67 atoms, 18 k-points): from 25 s (bands at 1 k-point) to 4.0 min (bands at 320 k-points) on 16 vCPUs (Intel Xeon), summing to 11 min.", "BoltzTraP2, band interpolation and Boltzmann transport (67 atoms, 6 bands, 382 irreducible k-points): 4 s on 4 vCPUs (AMD EPYC).", "Together these used 2.8 vCPU-hours."]}}